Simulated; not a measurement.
{"formula": "Ba2LaVO6", "space_group": "Fm-3m", "property": "effective masses", "method": {"name": "r²SCAN without spin–orbit coupling or phonons, as the bare bands' conductivity masses, averaged over each edge's carriers at 300 K", "program": "The DFT code and BoltzTraP2 26.3.1", "known_error": "In our tests against HSE06 with spin–orbit coupling, r²SCAN's mean masses were 8% off for the electrons of 12 semiconductors and 13% off for the holes of nine, which were mostly too light."}, "notes": ["The distance to the next band is the least at one k-point, among the states within 0.1 eV of the edge.", "The remaining notes are on the crystal's structure and ground state.", "The gap in r²SCAN is typically 20 to 30% too narrow, by our tests."], "structure": {"cell": {"a": 8.476}, "sites": [["Ba", "8c", 0.25, 0.25, 0.25], ["La", "4a", 0, 0, 0], ["V", "4b", 0.5, 0.5, 0.5], ["O", "24e", 0.2774, 0, 0]], "relaxed_in": "r²SCAN", "starting_structure": "a calculated one from the Materials Project"}, "values": {"electron_mass_mₑ": 1.1, "electron_density_of_states_mass_mₑ": 2.8, "effective_density_of_conduction_states_at_300_K_per_cm3": 1.2e+20, "conduction_bottom_at": "X", "distance_to_the_next_conduction_band_eV": 0.55, "hole_mass_mₑ": 2.9, "hole_density_of_states_mass_mₑ": 10, "effective_density_of_valence_states_at_300_K_per_cm3": 8.5e+20, "valence_top_at": "Γ", "distance_to_the_next_valence_band_eV": 0.0}, "ground_state": {"method": "r²SCAN", "program": "dft", "energy_above_hull_meV_per_atom": 157, "magnetic_order": "none"}, "notes_on_the_results": {"notes": ["Three bands meet at the valence top, to within 5 meV."]}, "run_times": {"this_property": ["r²SCAN single point with band energies, 4 runs (10 atoms, 4×4×4 k-mesh): from 8 s (bands at 1 k-point) to 23 s (bands at 112 k-points) on 4 vCPUs, summing to 60 s.", "r²SCAN single point with band energies, 3 runs (10 atoms, 4×4×4 k-mesh): from 7 s (bands at 244 k-points) to 10 s (bands at 320 k-points) on 16 vCPUs (AMD EPYC), summing to 25 s.", "BoltzTraP2, band interpolation and Boltzmann transport (10 atoms, 9 bands, 395 irreducible k-points): 18 s on 4 vCPUs (Intel Xeon).", "Together these used 12 vCPU-minutes."]}}